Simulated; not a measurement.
{"formula": "FeAs2", "space_group": "Pnnm", "property": "point defect", "of": {"defect": "Si on As's site"}, "method": {"name": "DD-RSH-CAM supercell at one k-point, with the atoms held where r²SCAN left them after a search in PBEsol, and corrected for its size", "program": "VASP 6.6.1, with our DFT code for the band gap and the permittivities, and pydefect 0.10.1 for the correction", "known_error": "Four deep acceptors' levels were 0.4 to 1.2 eV deeper than measured."}, "notes": ["Charges from +3 to −1 were calculated, in a supercell of 48 atoms whose images lie 9.8 Å apart. There, at one mean-value k-point, away from Γ, VASP relaxed 15 defect structures with PBEsol, and then, with r²SCAN, the best at each charge that the defect held. A relaxation stops, often at its first step in the second functional, once it is predicted to gain under 4 meV more in the first or 8 meV in the second, and that gain is counted. One that runs out of steps may have up to 50 meV left. The size correction (after Kumagai and Oba) uses a static permittivity of 31 to 42 by axis.", "VASP then ran DD-RSH-CAM on three of the defect's structures and on the perfect cell, with the atoms held. Those are the states that were stable in r²SCAN or might become so, and the hybrid hasn't tested any other charge. The valence-band top is the perfect cell's highest level, moved by r²SCAN's step from its k-point to the true top, and the gap of 1.6 eV is DD-RSH-CAM's by our DFT code. DD-RSH-CAM's share of exact exchange falls from 100% at short range to 5% at long range, which is the inverse of the crystal's electronic permittivity, and is half way between at 0.3 Å. Where a band edge is made of d levels whose shell isn't full, DD-RSH-CAM's gap can be far too wide: by 1 to 3 eV in the monoxides from MnO to NiO (Liu et al., 2020, J. Phys.: Condens. Matter 32, 015502). In our tests it is 0.7 eV too wide in TiO₂, whose shell is empty, and in LiCoO₂, whose cobalt has no moment, it is 6.5 eV where HSE06 gives 4.2.", "Only the nearest neighbours are listed, so longer bonds may be left out."], "caution": "Some of these results are doubtful; see the notes after them.", "structure": {"cell": {"a": 5.25, "b": 5.966, "c": 2.873}, "sites": [["Fe", "2a", 0, 0, 0], ["As", "4g", 0.1787, 0.363, 0]], "relaxed_in": "r²SCAN", "starting_structure": "a measured one from the Crystallography Open Database"}, "values": {"host_band_gap_eV": 1.57, "stable_charges": null, "transition_levels": [{"charges": "+2/+1", "above_valence_band_eV": null, "below_conduction_band_eV": null}, {"charges": "+1/0", "above_valence_band_eV": null, "below_conduction_band_eV": null}]}, "ground_state": {"method": "r²SCAN", "program": "our DFT code", "energy_above_hull_meV_per_atom": 0, "magnetic_order": "none"}, "notes_on_the_results": {"notes": ["As the Fermi level rises through the gap, the defect's charge seems to go from +2 to +1, then 0. (+2/+1) isn't settled: at a charge of +1, a further electron may well be held like the one before it, but this method can't show by how much. (+1/0) isn't settled: at a charge of +1, a further electron may well be held like the one before it, but this method can't show by how much. It isn't known whether the defect can turn negative.", "Counting from the valence-band top, the study from r²SCAN's energies, in HSE06's gap of 1.3 eV, has (+2/−1) unsettled at 0.41 eV.", "At a charge of +2, with one unpaired electron, it has 3 Fe at 2.25 to 2.32 Å and 2 As at 2.84 Å, where As had 3 Fe at 2.36 Å and 3 As at 2.49 to 2.87 Å (of which 1 As is now 3.16 Å away), and lies 0.4 Å off the site.", "At a charge of +2, DD-RSH-CAM leaves a force of 2.3 eV/Å, net of any in the perfect cell, on an atom, so that state might gain up to some tenths of an eV by relaxing.", "At a charge of +2 the host's own atoms have taken moments in the hybrid, which the runs without spin lack. That can make it far too stable, so these levels and energies can't be trusted. Not every starting structure settled in the search for a distortion that traps a hole at a charge of −1, so a lower state at a charge of 0 may have been missed.", "These further numbers aren't settled. By DD-RSH-CAM's own states, at +2, +1 and −1, (+2/+1) lies 21.46 eV inside the conduction band. A level so far inside a band says little of the defect, since one of its two states is then far from the lowest at its charge.", "The remaining notes are on the crystal's structure and ground state.", "At its size, the gap in r²SCAN is typically 20 to 40% too narrow, by our tests, and can be under half the real one."]}, "run_times": {"this_property": ["Our DFT code, r²SCAN DFPT permittivity and Born charges with their ground state (6 atoms, 440 k-points, further k-points of its own for the field's response): 27 s on 16 vCPUs (AMD EPYC).", "Our DFT code, RPA@r²SCAN dielectric matrix at one q-point with its ground state (6 atoms, 4 k-points, 808 empty bands, 150 eV screening cutoff): 12 s on 4 vCPUs (AMD EPYC).", "Our DFT code, DD-RSH-CAM single point (6 atoms, 250 k-points): 65 s on 16 vCPUs (AMD EPYC).", "Our DFT code, DD-RSH-CAM's screened stand-in single point with band energies (6 atoms, 250 k-points, bands at 5 k-points): 91 s on 16 vCPUs (Intel Xeon).", "Our DFT code, r²SCAN single point (6 atoms, 108 k-points): 5 s on 4 vCPUs (AMD EPYC).", "Our DFT code, HSE06 single point with band energies (6 atoms, 250 k-points, bands at 5 k-points): 1.9 min on 16 vCPUs (AMD EPYC).", "Our DFT code, r²SCAN single point with band energies (6 atoms, 250 k-points, bands at 4 k-points): 8 s on 4 vCPUs (AMD EPYC).", "Our DFT code, r²SCAN DFPT Γ-point phonons, permittivity and Born charges with their ground state (6 atoms, 440 k-points, further k-points of its own for the field's response): 33 s on 16 vCPUs (AMD EPYC).", "pydefect, finite-size charge corrections, 19 runs: 2 to 3 s each on 4 vCPUs, summing to 44 s.", "Its runs, timed or not, include those on the perfect crystal, and the semilocal search for the defect's structures."]}}